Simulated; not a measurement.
{"formula": "C6H12Ga4O18P6", "space_group": "P-1", "property": "spin–orbit splittings at the band edges", "method": {"name": "r²SCAN with spin–orbit coupling", "program": "dft", "known_error": "In our tests on 11 semiconductors with no atom heavier than tellurium, r²SCAN's split-off energies were typically 5% under the measured ones (in Carrier and Wei, arXiv:cond-mat/0403409), while its gaps are usually too narrow, and its spin splittings have had only one test against measurement (Sakano et al., arXiv:1205.3005)."}, "notes": ["The bands, and so the gap, were made self-consistent with spin–orbit coupling, with no atom moved.", "The crystal has an inversion, which with time reversal keeps every level twofold, so no band's spins are split.", "Coordinates of k are in the reciprocal axes of the conventional cell.", "The remaining notes are on the crystal's structure and ground state.", "The gap in r²SCAN+rVV10 is typically 20 to 30% too narrow, by our tests."], "structure": {"cell": {"a": 5.083, "b": 7.991, "c": 12.293, "alpha": 91.52, "beta": 100.61, "gamma": 90.55}, "sites": [["Ga", "2i", 0.0051, 0.1147, 0.2389], ["Ga", "2i", 0.4569, 0.4408, 0.6901], ["H", "2i", -0.0298, 0.3863, 0.9596], ["H", "2i", 0.0589, 0.8334, 0.042], ["H", "2i", 0.2386, 0.8944, 0.4882], ["H", "2i", 0.4318, 0.1421, 0.9466], ["H", "2i", 0.4148, 0.9839, 0.6131], ["H", "2i", 0.4642, 0.3608, 0.9487], ["C", "2i", 0.0534, 0.2709, 0.9318], ["C", "2i", 0.3535, 0.2578, 0.9775], ["C", "2i", 0.4382, 0.934, 0.5316], ["P", "2i", 0.004, 0.7331, 0.2169], ["P", "2i", 0.3646, 0.2512, 0.4494], ["P", "2i", 0.4416, 0.2592, 0.1256], ["O", "2i", 0.0889, 0.2062, 0.3764], ["O", "2i", 0.1111, 0.0997, 0.7483], ["O", "2i", 0.1454, 0.4156, 0.7475], ["O", "2i", 0.2567, 0.7761, 0.8517], ["O", "2i", 0.2904, 0.1106, 0.1662], ["O", "2i", 0.3029, 0.7296, 0.2642], ["O", "2i", 0.3046, 0.3153, 0.5587], ["O", "2i", 0.3725, 0.4268, 0.1726], ["O", "2i", 0.475, 0.6308, 0.6097]], "relaxed_in": "r²SCAN+rVV10", "starting_structure": "a measured one from the Crystallography Open Database"}, "values": {"r²SCAN_gap_without_the_coupling_eV": 5.57, "r²SCAN_gap_with_the_coupling_eV": 5.57, "valence_top_at": "zone-boundary point k = (0.5, 0, −0.5)", "conduction_bottom_at": "Γ", "valence_spin_splitting_meV": 0, "valence_spin_splitting_coefficient_α_eV_Å": 0, "conduction_spin_splitting_meV": 0, "conduction_spin_splitting_coefficient_α_eV_Å": 0}, "ground_state": {"method": "r²SCAN+rVV10", "program": "dft", "energy_above_hull_meV_per_atom": 9, "magnetic_order": "none"}, "notes_on_the_results": {"notes": ["Without the coupling, neither edge is a threefold level that lies clear of the other bands, so no split-off energy is given."]}, "run_times": {"this_property": ["r²SCAN single point, 2 runs (46 atoms): 11 s (24 k-points) and 28 s (96 k-points) on 16 vCPUs (AMD EPYC).", "r²SCAN single point with band energies, 2 runs (46 atoms, 24 k-points): 17 s (bands at 29 k-points) and 47 s (bands at 107 k-points) on 16 vCPUs (AMD EPYC).", "r²SCAN+SOC single point with band energies (46 atoms, 24 k-points, with a search for the band edges over many further k-points): 38 s on 16 vCPUs (AMD EPYC).", "Together these used 38 vCPU-minutes."]}}